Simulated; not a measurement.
{"material": "amorphous W₇₀B₁₈Nb₁₂", "nominal_atomic_percent": {"B": 18.0, "Nb": 12.0, "W": 70.0}, "how_its_cells_were_made": "The learned potential PET-MAD-S 1.6 cooled 6 melts of about 100 atoms (starting temperature 4500 K) at 120 K/ps, with its pressure corrected to DFT's, to 45% of their starting temperature, and then to 300 K in a few ps. VASP, in r²SCAN at one k-point, without spin, then relaxed each glass's atoms and volume at 0 K. So fast a quench leaves more disorder than a real glass has, and the composition may really crystallise or unmix.", "cell": "Number 2 of 6. One cell's values scatter about the glass's.", "atoms_in_the_cell": {"B": 18, "Nb": 12, "W": 70}, "structure": {"method": "A learned potential's quench, relaxed in r²SCAN by VASP.", "cubic_cell_side_angstrom": 11.392, "positions_angstrom": {"B": [[10.72, 0.89, 2.63], [1.95, 8.07, 9.42], [9.84, 8.11, 0.95], [7.92, 10.86, 0.89], [0.56, 4.91, 2.88], [4.43, 1.36, 7.53], [7.83, 6.48, 3.01], [9.59, 10.92, 6.04], [1.2, 10.02, 6.45], [7.01, 9.6, 3.91], [9.9, 2.06, 3.85], [6.24, 2.19, 1.73], [0.95, 4.73, 10.79], [2.46, 1.82, 1.69], [2.89, 2.21, 4.83], [7.22, 1.51, 5.72], [3.53, 7.81, 3.71], [6.72, 6.87, 1.85]], "Nb": [[2.39, 1.44, 10.86], [8.36, 6.19, 0.57], [2.78, 4.05, 9.64], [10.09, 6.58, 3.19], [5.92, 8.0, 6.69], [11.17, 8.97, 8.34], [5.37, 2.96, 9.17], [0.19, 2.82, 9.26], [6.9, 7.45, 9.52], [4.75, 9.76, 4.81], [9.93, 4.39, 7.59], [4.36, 8.41, 9.32]], "W": [[9.35, 0.95, 10.74], [5.39, 5.48, 7.75], [0.25, 11.22, 10.09], [0.53, 6.21, 9.16], [2.57, 6.52, 11.1], [10.91, 4.31, 4.77], [8.34, 8.03, 4.77], [6.47, 4.66, 2.3], [1.36, 5.07, 6.8], [0.92, 2.54, 6.14], [10.16, 10.61, 1.1], [1.26, 6.8, 4.27], [4.62, 10.5, 7.27], [5.24, 5.45, 10.64], [11.38, 1.94, 0.74], [8.49, 2.51, 8.91], [5.83, 7.25, 3.79], [1.01, 2.37, 3.3], [5.43, 4.62, 4.93], [9.48, 6.87, 9.34], [7.6, 4.88, 9.31], [3.79, 3.39, 6.6], [6.65, 0.97, 11.09], [10.01, 3.83, 2.08], [9.06, 11.19, 8.32], [3.19, 0.39, 3.49], [2.65, 0.28, 6.07], [2.02, 9.46, 4.26], [3.69, 6.5, 5.58], [10.81, 9.03, 5.48], [9.33, 1.83, 6.07], [2.94, 9.66, 11.25], [11.39, 0.27, 7.34], [8.81, 9.41, 10.5], [4.17, 9.53, 2.26], [5.0, 7.5, 0.8], [2.22, 10.27, 8.66], [6.62, 1.05, 7.79], [8.6, 8.69, 7.46], [6.7, 10.03, 8.83], [1.83, 7.93, 6.91], [10.05, 4.27, 10.75], [6.02, 9.82, 0.09], [7.31, 2.55, 3.87], [2.43, 4.4, 4.36], [7.91, 8.78, 2.01], [1.41, 10.95, 1.73], [2.42, 1.6, 8.33], [4.59, 3.18, 0.46], [2.08, 7.94, 1.89], [1.97, 4.1, 1.29], [4.51, 0.1, 9.67], [7.49, 3.48, 0.12], [9.03, 10.97, 3.75], [4.37, 0.59, 1.09], [5.12, 1.38, 5.32], [7.28, 10.69, 5.9], [8.58, 1.54, 1.81], [7.08, 3.52, 6.76], [3.1, 6.25, 8.35], [4.34, 2.81, 3.05], [0.34, 8.65, 11.08], [8.33, 4.97, 4.63], [10.51, 6.64, 6.4], [7.86, 6.18, 6.96], [11.36, 6.21, 0.82], [3.75, 5.75, 2.5], [0.12, 0.14, 4.65], [11.03, 8.96, 2.81], [6.34, 0.01, 2.74]]}}, "density": {"method": "The volume that VASP's r²SCAN gave after the learned potential's quench.", "known_error": "Against 31 measured amorphous metals it was 3% high on average, and its root-mean-square error in a change was 9%.", "g_per_cm3": 15.9}, "resistivity": {"method": "Calculated by the Kubo–Greenwood formula, in r²SCAN without spin, by our plane-wave PAW DFT code, at 500 eV on a shifted 3×3×3 mesh. The formula's delta function is broadened to a half-width of 0.1 eV at 1/e of its height. The conductivity is averaged over the axes. The structure is VASP's relaxed one, with no thermal motion, so the temperature enters only by the Fermi function. Spin–orbit coupling, localisation beyond the cell, and a real sample's impurities, voids and surfaces are left out.", "known_error": "It narrowly missed our bar on 93 measured amorphous metals with under 40% of Mn, Fe and Co. It was about 10% low on average, and the root-mean-square error of the logarithm was 26% (32% among films), against 53% for one constant. By a split made afterwards, the 71 that are based on transition metals give 21% against 28%, with 83% of clearly different pairs in the right order, where our bar is 85%. All ten that measure over 300 µΩ cm came out at 0.4 to 0.7 of that. Only one of the 93 held nitrogen, and none was a boride or phosphide of an early transition metal.", "cautions": ["Some of these results are doubtful; see the notes after them."], "at_300_k_microohm_cm": 160.0, "at_other_broadenings_microohm_cm": {"0.05 eV": 174.0, "0.2 eV": 147.0, "0.4 eV": 142.0}, "notes_on_the_results": {"cautions": ["In this cell, the program found no broadening at which the conductivity is level at 300 K.", "Among the checked alloys that were calculated at 100 to 200 µΩ cm, one constant did as well as this method (22%), so a small difference from another such alloy may not be real."]}}, "density_of_states": {"method": "Our sums over the same levels, in r²SCAN without spin, by our plane-wave PAW DFT code, each broadened by exp(−x²/s²) with s = 0.15 eV, and counting both spins.", "known_error": "It wasn't checked against measurements. A measured Sommerfeld coefficient is larger than the bare one, by the electrons' coupling to vibrations and spins.", "at_the_fermi_level_per_ev_and_atom": 0.54}, "run_times": ["r²SCAN ground state and Kubo–Greenwood sums in our DFT code (100 atoms): 223 s on 16 vCPUs (AMD EPYC)."]}